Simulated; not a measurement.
{"formula": "ScBO3", "space_group": "R-3c", "property": "point defect", "of": {"defect": "interstitial H"}, "method": {"name": "HSE06 supercell at one k-point, with the atoms held where r²SCAN left them after a search in PBEsol, and corrected for its size", "program": "VASP 6.6.1, with our DFT code for the band gap and the permittivities, and pydefect 0.10.1 for the correction", "known_error": "Hydrogen's levels were 0.09 eV from measured ones on average in eight semiconductors, though in wide gaps it came out deep where a shallow state is also seen."}, "notes": ["Charges from +1 to −1 were calculated, in a supercell of 80 atoms whose images lie 9.5 Å apart. There, at one mean-value k-point, away from Γ, VASP relaxed eight defect structures with PBEsol, and then, with r²SCAN, the best at each charge that the defect held. A relaxation stops, often at its first step in the second functional, once it is predicted to gain under 4 meV more in the first or 8 meV in the second, and that gain is counted. One that runs out of steps may have up to 50 meV left. The size correction (after Kumagai and Oba) uses a static permittivity of 12.6 to 13.4 by axis.", "Only its likeliest places were calculated, so a lower one may have been missed. Only the nearest neighbours are listed, so longer bonds may be left out.", "The remaining notes are on the crystal's structure and ground state.", "The gap in r²SCAN is typically 20 to 30% too narrow, by our tests."], "caution": "Some of these results are doubtful; see the notes after them.", "structure": {"cell": {"a": 4.763, "c": 15.302}, "sites": [["Sc", "6b", 0, 0, 0], ["B", "6a", 0, 0, 0.25], ["O", "18e", 0.2893, 0, 0.25]], "relaxed_in": "r²SCAN", "starting_structure": "a measured one from the Crystallography Open Database"}, "values": {"host_band_gap_eV": 6.3, "stable_charges": [1, -1], "transition_levels": [{"charges": "+1/-1", "above_valence_band_eV": 4.37, "below_conduction_band_eV": 1.93}]}, "ground_state": {"method": "r²SCAN", "program": "our DFT code", "energy_above_hull_meV_per_atom": 0, "magnetic_order": "none"}, "notes_on_the_results": {"notes": ["VASP then ran HSE06 on four of the defect's structures and on the perfect cell, with the atoms held. Those are the states that were stable in r²SCAN or might become so, and the hybrid hasn't tested any other charge. The valence-band top is the perfect cell's highest level, moved by r²SCAN's step from its k-point to the true top, and the gap of 6.3 eV is HSE06's by our DFT code.", "As the Fermi level rises through the gap, the defect's charge goes from +1 to −1. (+1/−1) lies 4.37 eV above the valence-band top and 1.93 eV below the conduction-band bottom. It takes more than one electron at once (negative U), and there the charge 0 lies 1.41 eV higher.", "Counting from the valence-band top, the study from r²SCAN's energies, in the same gap, has (+1/−1) at 4.25 eV.", "At a charge of +1, it has 1 O at 1.05 Å. At a charge of −1, it has 1 B at 1.20 Å.", "HSE06 often makes so wide a gap too narrow, by a few tenths of an eV or, in the widest, by over 2 eV, so levels may lie further from one edge or both than is given, and one just inside the true gap may be missed."]}, "run_times": {"this_property": ["Our DFT code, r²SCAN single point (10 atoms, 108 k-points): 5 s on 4 vCPUs (AMD EPYC).", "Our DFT code, HSE06 single point with band energies (10 atoms, 4×4×4 k-mesh, bands at 1 k-point): 11 s on 16 vCPUs (AMD EPYC).", "Our DFT code, r²SCAN single point with band energies (10 atoms, 196 k-points, bands at 4 k-points): 7 s on 4 vCPUs (AMD EPYC).", "Our DFT code, r²SCAN DFPT Γ-point phonons, permittivity and Born charges with their ground state (10 atoms, 108 k-points, further k-points of its own for the field's response): 11 s on 16 vCPUs (AMD EPYC).", "pydefect, finite-size charge corrections, 18 runs: 2 to 7 s each on 4 vCPUs, summing to 71 s.", "Its runs, timed or not, include those on the perfect crystal, and the semilocal search for the defect's structures."]}}